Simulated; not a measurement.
{"material": "amorphous LaAlO₃", "defect": "Ge in place of Al", "method": "These results are calculated by density functional theory, in the hybrid HSE06 unless a key names another functional. The film is modelled by 6 periodic cells, with no surface, which were chosen from 8 for a low energy and a wide gap. First the learned potential PET-MAD-S 1.6 quenched them from the melt at about 60 K/ps, with springs to keep hot anions from pairing. r²SCAN then aged each by keeping whichever of over 100 local disturbances lowered it, and r²SCAN+rVV10 relaxed it to zero stress. Plain r²SCAN then relaxed its atoms once more. Each site is a random Al atom of a cell. The film only relaxes about the defect, and isn't melted or annealed with it, so an impurity that was there during growth may be bonded otherwise. Our plane-wave PAW DFT code relaxed each charge at fixed volume and spin, first in r²SCAN (500 eV) from distorted starts and from the neighbouring charges' structures, and then in HSE06 (450 eV) from the best of those, at the k-point (¼, ¼, ¼), with Γ too for the band edges. Spin–orbit coupling and zero-point motion are left out. Charged cells have Kumagai and Oba's correction, and vertical levels that of Gake et al., both in our own code, with the film's dielectric constants from perturbation theory in r²SCAN, at Γ in one to three of its cells.", "known_error": "In our tests, mostly on vacancies, H and main-group guests in oxides and nitrides, a site's thermodynamic level in HSE06 moved by 0.05 eV in VASP at the same structures (root mean square), by 0.2 in a cell four times as large, and by 0.2 with 60% more starts, which moved a mean of six sites by 0.1. Most hardly moved, and a few by 1 eV or more. Those starts moved HSE06's vertical levels by 0.4 eV, and formation energies in both HSE06 and r²SCAN by 0.2, apart from two sites in Si₃N₄. Where we compared them, HSE06's gaps of such cells lay from about 1.5 eV under measured ones (SiO₂ and AlN) to about 1 over (Nb₂O₅), so whether a level near an edge is in a real film's gap isn't settled.", "check_against_measurements": "In HSE06, eleven vertical levels in amorphous oxides were 0.9 eV from measured absorption, photoemission and detrapping energies (root mean square), which misses our bar of 0.6, though an absorption also has the attraction that these leave out. The error in a change was 1.2 eV, against 2.1 for predicting none. HSE06's thermodynamic levels in two silicate glasses failed against redox potentials in melts: under 80% of pairs were in order, and changes were worse than predicting none. A melt compensates each charge and these cells don't, and the errors follow the defect's charge, by about 1 eV for each unit.", "definitions": "A level is the Fermi level at which two relaxed charges are equal in energy, whatever barrier lies between them. A vertical level keeps the atoms of its first charge, and has no attraction between electron and hole. Each method's edges are its own highest filled and lowest empty levels of the same cell with nothing added. They can be tail states, and they and the film's own traps can lie on the miscoordinated atoms that a fast quench leaves. U is the level at which a charge gains an electron less that at which it loses one. It is given only at sites where every carrier is on or beside the defect, and the spin on the Ge changes in both steps with no bond between anions made or broken, so its mean needn't be the difference of the mean levels. A carrier counts as spread if under about half of it lies in a sphere of 15 atoms' volume. So small a cell can't hold a shallow, hydrogen-like state. A state with no unpaired electron is spin-restricted. Each method has its own state of each charge, which is the lowest that it found, except that one with a spread carrier has to be 0.7 eV lower to count, and one with a carrier trapped elsewhere 0.5 eV. Charges that weren't tried can be lower, as the film itself can trap further carriers. A bond is any contact within 0.45 Å of the covalent radii's sum that no third atom bridges at over 80°. Formation energies have the Fermi level at the method's own valence edge, and exchange atoms with Ge and fcc Al. They leave out what the glass itself gained, where undoing the defect shows a gain. If the Ge held all the change, its formal valence would be the charge plus 3. An atom's spin or share is that in its Voronoi cell.", "charges_tried": ["+1", "0", "−1"], "site": "6 of 6", "place_angstrom": [3.1, 6.09, 8.29], "bonds_of_the_Al_that_was_there_in_r2scan": "O at 1.76, O at 1.79, O at 1.85, O at 1.92, O at 1.92 Å", "the_host_cells_atoms_by_number_of_bonds_in_r2scan": {"Al": {"4": 16, "5": 5}, "La": {"6": 9, "7": 7, "8": 5}, "O": {"3": 21, "4": 41, "5": 1}}, "structure_before_relaxing_made_from_the_r2scan_host": {"lattice_angstrom": [[11.279, -0.109, -0.594], [-0.114, 11.239, 0.121], [-0.589, 0.108, 11.997]], "positions_angstrom": {"Al1": [9.94, 8.57, 10.46], "Al2": [1.31, 3.86, 5.98], "Al3": [10.45, 3.43, 3.3], "Al4": [5.85, 9.24, 1.19], "Al5": [0.14, 8.69, 5.21], "Al6": [9.59, 3.07, 6.33], "Al7": [7.46, 5.96, 12.18], "Al8": [9.51, 1.26, 1.74], "Al9": [6.97, 2.63, 9.95], "Al10": [7.73, 1.95, 4.01], "Al11": [1.02, 6.56, 10.64], "Al12": [4.09, 8.03, -1.28], "Al13": [3.2, 5.83, 5.51], "Al14": [5.57, 4.39, 4.13], "Al15": [6.9, 6.48, 2.33], "Al16": [8.65, 10.23, 0.07], "Al17": [3.39, 0.26, 1.31], "Al18": [0.38, 6.06, 7.49], "Al19": [2.9, 1.43, 7.67], "Al20": [5.07, 5.32, 10.15], "La21": [3.29, 6.24, 1.86], "La22": [3.0, 9.24, 7.44], "La23": [2.47, 3.36, 10.62], "La24": [6.49, 8.39, 9.4], "La25": [5.67, 3.47, 7.23], "La26": [9.36, 8.52, 7.25], "La27": [5.06, 0.09, 10.19], "La28": [9.08, 5.77, 5.07], "La29": [-0.38, 6.76, 2.0], "La30": [3.41, 9.26, 3.7], "La31": [6.19, -0.03, 6.46], "La32": [8.96, 0.56, 8.91], "La33": [5.91, 2.95, 1.12], "La34": [8.55, 9.72, 3.63], "La35": [10.47, 3.39, 11.4], "La36": [0.28, 0.66, 5.88], "La37": [0.44, 10.24, 2.09], "La38": [1.14, 11.13, 10.22], "La39": [2.35, 2.95, 2.93], "La40": [5.87, 7.34, 5.69], "La41": [8.49, 5.42, 9.06], "O42": [10.05, 6.24, 7.57], "O43": [7.8, 10.11, 7.71], "O44": [4.28, 4.52, 11.52], "O45": [10.02, 9.05, 0.05], "O46": [1.57, 4.68, 1.62], "O47": [5.45, 8.87, -0.49], "O48": [0.56, 2.77, 4.67], "O49": [4.42, 1.54, 6.82], "O50": [6.34, 4.17, 9.41], "O51": [10.55, 2.68, 1.72], "O52": [10.29, 0.15, 2.89], "O53": [5.69, 7.78, 2.22], "O54": [6.78, 5.72, 3.92], "O55": [6.08, 1.93, 11.24], "O56": [4.24, 6.98, 9.54], "O57": [7.68, 0.33, 4.65], "O58": [6.68, 1.51, 8.58], "O59": [2.32, 4.55, 4.65], "O60": [10.34, 9.75, 5.46], "O61": [2.46, 0.36, 2.83], "O62": [4.8, 9.48, 5.58], "O63": [2.11, 10.65, 0.44], "O64": [2.74, 9.44, 9.84], "O65": [7.03, 6.85, 7.61], "O66": [8.15, 7.94, 5.11], "O67": [3.2, 1.43, 9.42], "O68": [1.76, 11.21, 7.68], "O69": [3.74, 1.91, 0.81], "O70": [6.9, 5.05, 1.28], "O71": [7.93, 1.84, 2.27], "O72": [5.0, 10.03, 8.38], "O73": [-0.17, 7.5, 11.46], "O74": [1.76, 8.05, 2.31], "O75": [3.71, 7.02, 6.89], "O76": [9.73, 0.44, 0.22], "O77": [6.35, 2.88, 4.53], "O78": [10.95, 4.28, 6.1], "O79": [9.6, 5.23, -0.3], "O80": [10.29, 5.15, 3.21], "O81": [9.19, 2.9, 4.52], "O82": [7.48, 9.91, 1.35], "O83": [4.47, 4.18, 2.79], "O84": [6.51, 6.32, 10.75], "O85": [10.36, 9.87, 9.31], "O86": [1.48, 6.78, 8.87], "O87": [7.29, 10.44, 10.52], "O88": [0.49, 1.96, 10.84], "O89": [10.61, 8.47, 3.05], "O90": [1.66, 9.57, 5.23], "O91": [8.7, 2.83, 9.94], "O92": [10.01, 1.5, 6.92], "O93": [2.48, 7.03, 11.57], "O94": [4.65, 10.42, 1.75], "O95": [8.7, 7.77, 9.56], "O96": [3.88, 4.6, 8.82], "O97": [0.07, 7.25, 6.17], "O98": [4.83, 4.97, 5.63], "O99": [0.63, 4.86, 10.64], "O100": [8.22, 4.0, 6.88], "O101": [8.39, 7.03, 1.53], "O102": [3.68, 6.97, 4.21], "O103": [1.99, 5.31, 6.94], "O104": [1.78, 2.51, 6.96], "Ge105": [3.1, 6.09, 8.29]}}, "gap_in_hse06_ev": 5.2, "gap_in_r2scan_ev": 4.15, "levels": [{"charges": "+1/0", "above_valence_edge_in_hse06_ev": 4.21, "below_conduction_edge_in_hse06_ev": 0.99, "above_valence_edge_in_r2scan_ev": 3.33}, {"charges": "0/−1", "above_valence_edge_in_hse06_ev": 2.82, "below_conduction_edge_in_hse06_ev": 2.38, "above_valence_edge_in_r2scan_ev": 2.15}, {"charges": "+1/−1", "above_valence_edge_in_hse06_ev": 3.52, "below_conduction_edge_in_hse06_ev": 1.69, "above_valence_edge_in_r2scan_ev": 2.74}], "vertical_levels": [{"from_charge": "0", "to_charge": "+1", "above_valence_edge_in_hse06_ev": 1.33, "below_conduction_edge_in_hse06_ev": 3.87}, {"from_charge": "0", "to_charge": "−1", "above_valence_edge_in_hse06_ev": 4.49, "below_conduction_edge_in_hse06_ev": 0.71}, {"from_charge": "−1", "to_charge": "0", "above_valence_edge_in_hse06_ev": 1.29, "below_conduction_edge_in_hse06_ev": 3.91}], "u_by_charge_in_hse06_ev": {"0": -1.38}, "states_in_hse06": [{"charge": "+1", "unpaired_electrons": 0, "lowest_of_the_charges_tried_at_fermi_levels": "below 3.52 eV", "formation_energy_in_r2scan_ev": 2.1, "correction_included_in_hse06_ev": 0.18, "bonds_of_the_added_Ge": "O at 1.75, O at 1.78, O at 1.82, O at 1.90, O at 1.93 Å", "unpaired_electrons_tried_in_either_method": [0], "starts": {"HSE06": 1, "r²SCAN": 8}, "largest_force_ev_per_angstrom": 0.049, "relaxed_positions_of_atoms_that_moved_over_0.15_angstrom": {"O46": [1.72, 4.5, 1.53]}}, {"charge": "0", "unpaired_electrons": 1, "carriers": "on or beside the defect", "formation_energy_in_r2scan_ev": 5.43, "bonds_of_the_added_Ge": "O at 1.77, O at 1.79, O at 1.89, O at 2.01 Å", "atoms_with_most_spin": [{"atom": "Ge105", "spin": 0.43}, {"atom": "O56", "spin": 0.16, "from_the_added_atom_angstrom": 2.0, "bonds": "Al at 1.82, Ge at 2.01, Al at 2.02, La at 2.58 Å"}, {"atom": "O103", "spin": 0.11, "from_the_added_atom_angstrom": 1.9, "bonds": "Al at 1.78, Ge at 1.89, Al at 1.96, La at 2.78 Å"}], "unpaired_electrons_tried_in_either_method": [1], "starts": {"HSE06": 1, "r²SCAN": 11}, "largest_force_ev_per_angstrom": 0.033, "relaxed_positions_of_atoms_that_moved_over_0.15_angstrom": {"Al2": [1.19, 3.86, 6.25], "Al6": [9.48, 2.94, 6.24], "Al10": [7.66, 1.89, 3.87], "Al11": [0.84, 6.79, 10.65], "Al13": [3.39, 5.84, 5.29], "Al17": [3.32, 0.29, 1.47], "Al18": [0.17, 6.27, 7.7], "La21": [3.27, 6.36, 1.73], "La23": [2.15, 3.59, 9.88], "La25": [5.76, 3.41, 7.11], "La33": [5.71, 3.02, 0.94], "La39": [2.35, 3.07, 3.02], "O42": [9.72, 6.16, 7.36], "O44": [4.09, 4.42, 11.18], "O46": [1.53, 4.84, 1.8], "O48": [0.64, 2.72, 4.78], "O56": [4.35, 7.08, 9.51], "O57": [7.55, 0.28, 4.54], "O59": [2.24, 4.62, 5.04], "O61": [2.38, 0.2, 2.98], "O63": [2.04, 10.86, 0.47], "O65": [6.89, 6.82, 7.7], "O69": [3.67, 1.98, 1.26], "O70": [6.72, 5.12, 1.19], "O73": [-0.22, 7.61, 11.76], "O75": [3.46, 6.9, 6.74], "O78": [10.77, 4.15, 6.02], "O81": [9.17, 2.73, 4.44], "O83": [4.4, 4.33, 2.8], "O85": [10.36, 9.95, 9.44], "O86": [0.69, 7.42, 8.97], "O88": [0.5, 2.14, 10.61], "O90": [1.69, 9.44, 5.34], "O93": [2.41, 7.14, 11.44], "O96": [4.12, 4.73, 8.49], "O98": [4.96, 5.01, 5.55], "O99": [0.44, 5.06, 10.61], "O100": [8.1, 3.83, 6.82], "O102": [3.8, 6.97, 4.06], "O103": [1.56, 5.16, 7.67], "O104": [1.8, 2.59, 7.27]}}, {"charge": "−1", "unpaired_electrons": 0, "carriers": "on or beside the defect", "lowest_of_the_charges_tried_at_fermi_levels": "above 3.52 eV", "formation_energy_in_r2scan_ev": 7.58, "correction_included_in_hse06_ev": -0.02, "bonds_of_the_added_Ge": "O at 1.82, O at 1.85, O at 2.01, O at 2.26 Å", "unpaired_electrons_tried_in_either_method": [0, 2], "starts": {"HSE06": 1, "r²SCAN": 31}, "largest_force_ev_per_angstrom": 0.04, "relaxed_positions_of_atoms_that_moved_over_0.15_angstrom": {"Al2": [1.16, 3.88, 6.25], "Al3": [10.52, 3.3, 3.41], "Al6": [9.39, 2.86, 6.16], "Al10": [7.62, 1.83, 3.76], "Al11": [0.82, 6.85, 10.67], "Al13": [3.39, 5.83, 5.26], "Al14": [5.64, 4.44, 3.97], "Al16": [8.62, 10.39, 0.07], "Al17": [3.33, 0.29, 1.49], "Al18": [0.15, 6.36, 7.77], "La21": [3.29, 6.36, 1.7], "La23": [2.15, 3.66, 9.82], "La29": [-0.34, 6.65, 2.09], "La33": [5.7, 3.04, 0.92], "La39": [2.35, 3.09, 3.02], "O42": [9.69, 6.06, 7.32], "O44": [4.1, 4.47, 11.19], "O45": [9.89, 9.17, 0.09], "O46": [1.53, 4.86, 1.79], "O48": [0.68, 2.67, 4.75], "O51": [10.69, 2.63, 1.77], "O52": [10.23, 0.05, 2.76], "O56": [4.55, 7.13, 9.66], "O57": [7.49, 0.23, 4.46], "O59": [2.21, 4.63, 5.03], "O61": [2.37, 0.18, 2.98], "O63": [2.08, 10.86, 0.46], "O64": [2.83, 9.58, 9.85], "O69": [3.67, 1.98, 1.28], "O70": [6.75, 5.13, 1.21], "O71": [7.91, 1.84, 2.05], "O73": [-0.2, 7.66, 11.84], "O75": [3.51, 6.89, 6.67], "O76": [9.74, 0.6, 0.09], "O77": [6.29, 2.85, 4.21], "O78": [10.68, 4.02, 5.86], "O81": [9.14, 2.6, 4.36], "O83": [4.38, 4.37, 2.76], "O84": [6.66, 6.21, 10.72], "O85": [10.36, 10.0, 9.48], "O86": [0.37, 7.53, 9.07], "O88": [0.5, 2.16, 10.57], "O90": [1.69, 9.45, 5.35], "O92": [9.91, 1.35, 6.84], "O93": [2.4, 7.2, 11.43], "O96": [4.06, 4.83, 8.5], "O98": [4.95, 4.97, 5.5], "O99": [0.46, 5.11, 10.63], "O100": [8.01, 3.78, 6.71], "O102": [3.81, 6.95, 4.01], "O103": [1.43, 5.15, 7.63], "O104": [1.8, 2.6, 7.26], "Ge105": [2.96, 6.26, 8.32]}}]}